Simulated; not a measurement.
{"formula": "LiMnGaF6", "space_group": "P-31c", "property": "magnetic ordering temperature, exchange couplings and magnons", "method": {"name": "r²SCAN+U (U = 1.7 eV on Mn) fit to collinear orders' energies, with a classical Monte Carlo", "program": "The DFT code and UppASD 6.0.2", "known_error": "On oxides and fluorides with a U it was mostly too low, and came within a quarter of the measured ordering temperature for 7 of 9 in our first test but only 1 of 11 in a second, where it gave 0.1 to 2 times the measured one, and it was far too high for a ferromagnetic iodide."}, "notes": ["These values belong to the calculated collinear order, which may well not be the real one, and another order would have others.", "The couplings are from the energies of collinear orders, with the relaxed crystal held. 11 runs were made, in cells of up to 36 atoms. The k-meshes have 24 to 48 points.", "The magnons are from linear spin-wave theory without anisotropy.", "The Curie–Weiss temperature is much rougher than an ordering temperature, and can have the wrong sign where couplings compete.", "A coupling's neighbours are the number of such pairs that an atom of its first site has, on average.", "With the same couplings, quantum spins S would have mean-field and Curie–Weiss temperatures (S + 1)/S times as large as these classical ones.", "With a U the couplings and magnons may still be too strong. Classical spins order too low, which can hide that in the temperature.", "The remaining notes are on the crystal's structure and ground state.", "In our tests on five chlorides and bromides, the gap in r²SCAN with a U was up to 1.5 eV too narrow. We have tested no fluoride, whose gap may be several eV too narrow.", "r²SCAN+U can choose the wrong magnetic order, or give one to a crystal that really has none."], "structure": {"cell": {"a": 5.002, "c": 9.203}, "sites": [["Li", "2c", "1/3", "2/3", 0.25], ["Mn", "2b", 0, 0, 0], ["Ga", "2d", "2/3", "1/3", 0.25], ["F", "12i", 0.0158, 0.3561, 0.6352]], "relaxed_in": "r²SCAN+U (U = 1.7 eV on Mn)", "starting_structure": "a calculated one from the Alexandria database"}, "values": {"neel_temperature_K": 1.8, "mean_field_temperature_K": 2.4, "curie_weiss_temperature_K": -3.0, "model_keeps_the_order": true, "magnon_bandwidth_meV": 0.28, "fastest_magnon_speed_km_per_s": 0.19, "slowest_magnon_speed_km_per_s": 0.12, "mean_spins_with_what_they_induce_μB": {"Mn": 5.0}, "chief_couplings": [{"pair": "Mn–Mn", "distance_Å": 4.6, "neighbours": 2, "spins": "opposed", "J_meV": -0.07}, {"pair": "Mn–Mn", "distance_Å": 5.0, "neighbours": 6, "spins": "parallel", "J_meV": -0.01}, {"pair": "Mn–Mn", "distance_Å": 6.8, "neighbours": 6, "spins": "opposed", "J_meV": -0.09}, {"pair": "Mn–Mn", "distance_Å": 9.2, "neighbours": 2, "spins": "parallel", "J_meV": 0.0}]}, "ground_state": {"method": "r²SCAN+U", "program": "dft", "energy_above_hull_meV_per_atom": 0, "magnetic_order": "antiferromagnetic"}, "notes_on_the_results": {"notes": ["They are fitted to E = −Σ J e·e over pairs of unit vectors, so a positive J favours parallel spins. There are 4 couplings, out to 9.2 Å, which take in those of longer bonds. The fit has no separate term for 2 bonds within that reach, the shortest at 6.80 Å, so their couplings are either missing or taken in by others. The fit misses the energies by 0.00 meV per spin, where those energies span 0.70 meV per spin.", "All of one atom's couplings add up to: Mn +0.61 meV. In such a sum each counts as positive where it favours this order. In the model, parallel spins lie 0.70 meV per spin above this order, with the structure held.", "In the model this order is stable against every small turn, so no spiral, canting or other order lies lower."]}, "run_times": {"this_property": ["r²SCAN+U single point, 2 runs (18 atoms, 48 k-points, spin-polarised): 16 s each on 4 vCPUs (Intel Xeon).", "r²SCAN+U single point, 9 runs (36 atoms, spin-polarised): from 9 s to 21 s (both of those: 24 k-points) on 16 vCPUs (Intel Xeon), summing to 2.1 min.", "UppASD, classical Heisenberg Monte Carlo temperature scan with the model's ground state and spin waves (2 spins and 16 couplings per cell, supercells of some thousands of spins): 16 s on 16 vCPUs (AMD EPYC).", "Together these used 40 vCPU-minutes."]}}